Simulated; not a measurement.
{"material": "amorphous Zr₄₄Y₂₈Hf₁₅Si₁₃ oxide", "family": "amorphous high-κ oxides", "design": {"base": "Zr", "second": "Y", "second_percent": 28, "third": "Hf", "third_percent": 15, "fourth": "Si", "fourth_percent": 13, "nitrogen": 0}, "nominal_atomic_percent": {"Hf": 5.24, "O": 65.03, "Si": 4.55, "Y": 9.79, "Zr": 15.38}, "method": "One cell of this glass, which learned potentials quenched from the melt and DFT then relaxed. One cell's values scatter about the glass's. Springs kept the hot anions from pairing. So fast a quench leaves more disorder than a real glass has, and the composition may really crystallise or unmix. VASP then calculated the cells in r²SCAN+rVV10 at one k-point, without spin. A cell counts as relaxed if no force is over 0.15 eV/Å. A learned potential proposes how the ions follow a strain or a field, and directions in which it slides are pinned. That can leave one cell's modulus a fifth too high. The moduli are Voigt's averages, an upper bound. Neighbours are counted within 1.32 times the cation's usual distance to its three nearest anions, and their means are over the cations. The mean bond length averages each kind of bond's median. The formation energy is from the elements' crystals and molecules, whose runs had their own cutoff and k-meshes, with no correction. The electrons' responses are plain r²SCAN's. The spectrum is of independent electrons on a finer mesh, with the empty bands raised by HSE06's shift. Tauc's line is fitted where α is 30,000 to 200,000 per cm, and no gap is given where it ends well below the cells' lowest transitions. The index is at 633 nm, from ε∞ in a finite field, with that spectrum's dispersion.", "check_against_measurements": {"summary": "Against measurements on dense films and bulk glasses of oxides and oxynitrides, this method's mean error, and its root-mean-square error in a change, were: density 1% low and 5% (45 cases); Young's modulus 18% low and 21% (29 cases); index 1% high and 3% (34 cases); dielectric constant κ 3% low and 37% (76 cases); Tauc gap 13% low and 23% (31 cases, and 1 with no value). Over amorphous materials of all sorts, they were 1% high and 2% for 50 bond lengths, and 1% high and 13% for 53 coordination numbers. No formation energy or thermal conductivity was compared.", "properties": {"density": {"bar": "met", "least_change_taken_as_resolved": "12%"}, "Young's modulus": {"bar": "missed, with an error in a change of 21% (23% among films), against a bar of 11% and 64% for predicting no change", "least_change_taken_as_resolved": "26%"}, "refractive index": {"bar": "missed, with an error in a change of 4.1% among films, against a bar of 3.5% and 19% for predicting no change", "least_change_taken_as_resolved": "7%"}, "dielectric constant κ": {"bar": "missed, with an error in a change of 37% (45% among films), against a bar of 15% and 90% for predicting no change", "least_change_taken_as_resolved": "57%"}, "Tauc gap": {"bar": "missed, with an error in a change of 23%, against a bar of 9% and 39% for predicting no change", "least_change_taken_as_resolved": "26%"}, "mean bond length": {"bar": "missed, with an error in a change of 2.7% among films, against a bar of 2% and 22% for predicting no change", "least_change_taken_as_resolved": "4%"}, "mean coordination number": {"bar": "missed, with an error in a change of 13% (15% among films), against a bar of 10% and 69% for predicting no change", "least_change_taken_as_resolved": "17%"}}}, "known_limit": "In the comparison with measurements, five of nine films with much La or Zr had a calculated κ of 1.6 to 1.8 times the measured one, though two of LaLuO₃ had a third too little. So a rise in κ that comes from adding either may not be real.", "atoms_in_the_cell": {"Hf": 5, "O": 65, "Si": 4, "Y": 10, "Zr": 16}, "density_g_per_cm3": 5.559, "youngs_modulus_gpa": 105.907, "mean_coordination": 5.943, "mean_bond_length_angstrom": 2.121, "formation_energy_ev_per_atom": -3.652, "static_dielectric_constant": 18.058, "refractive_index": 2.028, "tauc_gap_ev": 5.571, "bulk_modulus_gpa": 86.955, "shear_modulus_gpa": 40.827, "electronic_dielectric_constant": 3.991, "hse06_gap_between_levels_at_gamma_ev": 5.24, "failures": [], "structure_from_the_learned_potential": {"cubic_cell_side_angstrom": 10.992, "positions_angstrom": {"Hf": [[8.558, 9.156, 2.809], [10.166, 0.365, 0.037], [5.36, 2.383, 6.401], [10.647, 2.276, 6.095], [1.145, 8.446, 10.05]], "O": [[9.975, 9.09, 6.688], [5.524, 7.115, 0.155], [9.902, 0.788, 7.312], [6.178, 3.1, 0.697], [0.342, 7.011, 4.957], [1.5, 2.058, 6.944], [6.458, 4.078, 6.655], [4.093, 0.902, 5.716], [5.528, 1.479, 8.362], [5.837, 2.575, 4.426], [1.146, 8.902, 3.345], [8.149, 0.709, 10.235], [0.309, 5.125, 1.436], [3.045, 5.995, 7.563], [0.179, 1.51, 9.559], [7.231, 1.341, 6.244], [7.259, 4.739, 3.962], [10.619, 7.277, 9.527], [1.78, 3.005, 1.063], [7.309, 9.864, 4.376], [7.829, 7.283, 3.922], [9.648, 2.399, 0.415], [8.454, 2.508, 2.658], [7.972, 5.707, 1.659], [3.754, 8.93, 1.904], [3.541, 3.1, 9.056], [1.342, 10.739, 6.07], [3.212, 7.884, 10.242], [7.948, 7.957, 10.547], [0.696, 4.386, 9.965], [1.809, 9.341, 8.382], [9.339, 1.269, 4.808], [8.626, 4.909, 9.992], [2.348, 8.249, 5.881], [8.754, 10.76, 1.552], [6.666, 6.971, 7.666], [10.653, 3.806, 7.611], [6.718, 8.797, 1.86], [7.702, 10.038, 7.586], [3.155, 0.486, 2.912], [3.715, 3.53, 5.925], [4.233, 0.964, 10.639], [2.791, 5.356, 0.224], [0.388, 0.509, 1.652], [2.019, 10.151, 10.953], [5.904, 0.861, 2.071], [10.565, 9.918, 9.66], [9.826, 7.787, 2.008], [1.255, 4.854, 5.884], [9.867, 9.74, 4.227], [4.962, 5.385, 1.901], [0.737, 2.357, 4.329], [4.844, 9.174, 5.075], [2.54, 6.359, 3.189], [9.079, 6.19, 7.238], [1.367, 7.668, 1.035], [9.315, 3.738, 5.495], [4.68, 6.348, 5.197], [4.594, 8.982, 8.211], [3.124, 0.447, 8.488], [5.948, 5.08, 9.474], [9.808, 5.525, 3.655], [3.398, 3.188, 3.33], [8.209, 2.895, 8.435], [5.785, 9.653, 10.575]], "Si": [[6.552, 8.424, 0.277], [1.476, 4.457, 0.417], [4.06, 1.627, 9.174], [8.237, 5.838, 3.287]], "Y": [[8.873, 8.243, 8.408], [4.642, 6.825, 8.79], [9.646, 6.402, 0.239], [4.982, 4.583, 3.988], [10.876, 2.604, 2.315], [5.203, 10.103, 3.172], [4.05, 2.176, 1.527], [1.957, 4.06, 7.921], [3.503, 9.946, 6.597], [6.311, 7.771, 5.576]], "Zr": [[7.831, 2.712, 4.552], [0.845, 0.169, 8.127], [10.313, 5.442, 5.864], [0.553, 6.874, 2.846], [7.446, 5.012, 8.085], [7.562, 0.949, 8.344], [2.698, 2.089, 4.826], [7.502, 1.536, 1.168], [2.678, 6.377, 5.577], [0.502, 9.073, 5.323], [3.504, 6.94, 1.317], [6.378, 5.072, 0.476], [9.93, 3.28, 9.495], [3.899, 9.85, 9.894], [1.972, 10.107, 2.001], [8.678, 10.581, 5.749]]}}, "structure_relaxed_by_dft": {"cubic_cell_side_angstrom": 10.948, "positions_angstrom": {"Hf": [[8.529, 9.11, 2.798], [10.126, 0.349, 0.031], [5.309, 2.381, 6.377], [10.59, 2.273, 6.075], [1.146, 8.392, 9.982]], "O": [[9.939, 9.051, 6.656], [5.515, 7.085, 0.128], [9.829, 0.787, 7.29], [6.146, 3.087, 0.679], [0.359, 6.978, 4.941], [1.476, 2.039, 6.945], [6.453, 4.059, 6.574], [4.078, 0.895, 5.695], [5.498, 1.483, 8.338], [5.779, 2.566, 4.399], [1.157, 8.859, 3.323], [8.138, 0.705, 10.177], [0.325, 5.073, 1.461], [2.996, 5.99, 7.547], [0.165, 1.502, 9.518], [7.193, 1.333, 6.214], [7.225, 4.725, 3.943], [10.582, 7.219, 9.449], [1.781, 2.955, 1.053], [7.272, 9.82, 4.356], [7.83, 7.259, 3.92], [9.598, 2.386, 0.421], [8.405, 2.511, 2.647], [7.962, 5.692, 1.646], [3.743, 8.923, 1.838], [3.519, 3.103, 9.058], [1.337, 10.72, 6.025], [3.201, 7.841, 10.194], [7.944, 7.922, 10.518], [0.672, 4.371, 9.941], [1.797, 9.293, 8.309], [9.298, 1.277, 4.772], [8.546, 4.885, 9.981], [2.352, 8.225, 5.844], [8.707, 10.708, 1.534], [6.64, 6.954, 7.653], [10.602, 3.816, 7.585], [6.684, 8.737, 1.869], [7.648, 9.978, 7.533], [3.128, 0.502, 2.926], [3.68, 3.523, 5.928], [4.221, 0.96, 10.628], [2.796, 5.318, 0.223], [0.366, 0.501, 1.664], [1.986, 10.112, 10.889], [5.882, 0.864, 2.079], [10.518, 9.847, 9.629], [9.797, 7.754, 2.0], [1.254, 4.808, 5.843], [9.835, 9.717, 4.196], [4.974, 5.376, 1.884], [0.72, 2.346, 4.317], [4.824, 9.134, 5.06], [2.561, 6.339, 3.174], [9.02, 6.171, 7.207], [1.342, 7.616, 1.005], [9.263, 3.732, 5.479], [4.675, 6.333, 5.207], [4.588, 8.962, 8.202], [3.106, 0.447, 8.481], [5.901, 5.035, 9.404], [9.788, 5.486, 3.641], [3.362, 3.208, 3.324], [8.17, 2.886, 8.393], [5.797, 9.641, 10.536]], "Si": [[6.541, 8.39, 0.278], [1.482, 4.415, 0.424], [4.043, 1.628, 9.164], [8.218, 5.813, 3.27]], "Y": [[8.826, 8.202, 8.372], [4.624, 6.792, 8.745], [9.64, 6.37, 0.231], [4.958, 4.594, 3.966], [10.8, 2.613, 2.326], [5.178, 10.067, 3.168], [4.049, 2.197, 1.536], [1.951, 4.047, 7.891], [3.504, 9.905, 6.585], [6.314, 7.756, 5.57]], "Zr": [[7.775, 2.714, 4.545], [0.85, 0.171, 8.085], [10.271, 5.423, 5.855], [0.564, 6.834, 2.834], [7.414, 4.976, 8.037], [7.53, 0.923, 8.293], [2.672, 2.069, 4.793], [7.475, 1.525, 1.157], [2.664, 6.345, 5.549], [0.509, 9.035, 5.3], [3.517, 6.906, 1.297], [6.39, 5.047, 0.432], [9.878, 3.258, 9.464], [3.893, 9.813, 9.892], [1.952, 10.089, 1.987], [8.642, 10.543, 5.71]]}}, "run_times": ["melt and quench on the learned potential PET-MAD-S 1.6 (with VASP's single points, to correct its pressure), 6 runs (100 to 103 atoms): 5,755 to 7,686 s each on 4 vCPUs (AMD EPYC).", "r²SCAN+rVV10 relaxation in VASP, 6 runs (100 to 103 atoms): 294 to 605 s each on 16 vCPUs (AMD EPYC, Intel Xeon).", "r²SCAN response to a field in VASP, 4 runs (100 to 103 atoms): 863 to 2,780 s each on 16 vCPUs (AMD EPYC, Intel Xeon).", "r²SCAN+rVV10 force constants in VASP, 4 runs (100 to 103 atoms): 537 to 820 s each on 16 vCPUs (AMD EPYC, Intel Xeon).", "r²SCAN+rVV10 elastic constants in VASP, 5 runs (100 to 103 atoms): 559 to 1,182 s each on 16 vCPUs (AMD EPYC, Intel Xeon).", "HSE06 levels in VASP, 4 runs (100 to 103 atoms): 192 to 348 s each on 16 vCPUs (AMD EPYC).", "r²SCAN optical spectrum in VASP, 4 runs (100 to 103 atoms): 400 to 889 s each on 16 vCPUs (AMD EPYC).", "r²SCAN+rVV10 elastic constants in VASP, with no result: 765 s on 16 vCPUs (Intel Xeon)."]}